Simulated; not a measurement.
{"formula": "MnPd11", "space_group": "Immm", "property": "magnetic moments under pressure", "method": {"name": "r²SCAN, from cells of slightly less and more volume with the shape and atoms relaxed, at 0 K", "program": "dft", "known_error": "In our tests of r²SCAN on three strongly magnetic metals, the net moment's fall with pressure was within 12% of the measured one in two of them, but three times too small in YFe₂, and in 29 crystals whose d ln m/d ln V was 1 or more, another meta-GGA found no magnetic order in half, and typically differed by a factor of two in the rest."}, "notes": ["The remaining notes are on the crystal's structure and ground state.", "r²SCAN can give a metal moments that are too large, or that the real one lacks, and can choose the wrong order."], "values": {"log_moment_slope_with_log_volume": 0.43, "hydrostatic_bulk_modulus_GPa": 176}, "structure": {"cell": {"a": 3.903, "b": 7.845, "c": 11.707}, "sites": [["Mn", "2a", 0, 0, 0], ["Pd", "2d", 0.5, 0, 0.5], ["Pd", "4h", 0, 0.2553, 0.5], ["Pd", "4i", 0, 0, 0.3363], ["Pd", "4j", 0.5, 0, 0.1653], ["Pd", "8l", 0, 0.2477, 0.1662]], "relaxed_in": "r²SCAN", "starting_structure": "a guess, made by putting other elements into another crystal's structure, and relaxing or resizing it with learned potentials"}, "ground_state": {"method": "r²SCAN", "program": "dft", "energy_above_hull_meV_per_atom": 0, "magnetic_order": "ferromagnetic"}, "notes_on_the_results": {"notes": ["With 2% less and more volume (steps of 0.02 in ln V), and the shape and atoms relaxed, in the same magnetic order, the pressure changes by +3.71 and −3.33 GPa, which is a bulk modulus of 176 GPa. Each 1% of volume changes a by 0.34%, b by 0.33% and c by 0.33%.", "The integral of the spin density's size, which is 0.72 μB per atom, changes by −0.97% when squeezed and by +0.75% when stretched, so d ln m/d ln V is 0.43. The net moment changes by −0.068 and +0.050 μB per formula unit."]}, "run_times": {"this_property": ["r²SCAN relaxation in a fixed cell, 6 runs (12 atoms, 540 k-points, spin-polarised): from 27 s (2 steps) to 51 s (3 steps) on 16 vCPUs (AMD EPYC), summing to 3.8 min."]}}